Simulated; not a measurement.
{"title": "The resistivity that dilute H adds to ZrSi2", "method": "Plane-wave PAW DFT in our DFT code, at 570 eV with a Fermi–Dirac smearing of 0.1 eV. In a small cell of 72 sites, r²SCAN relaxed each defect from one or more shaken starts with no symmetry, and the lowest end was searched for lower electronic and magnetic states in each functional but LAK, which is run without spin, and only where r²SCAN finds no moment. A moment that gains under 0.01 eV is dropped. That form, and up to two within 0.2 eV of it, were then relaxed with their symmetry held in a large cell of 216 sites at the crystal's own lattice, which chose between them. The resistivity is that of a lone defect in the infinite metal, to all orders in the large cell's self-consistent potential (on 3×3×3 k-points), and is averaged over its equivalent sites and orientations. One at.% is one defect for each 100 of the crystal's atoms. At the Si site 4c (number 2), a separate search in that small cell began with the guest in holes beside the empty site, or in the place of an unlike neighbour that had moved onto it. A few of its lowest new ends were further starts, and were ranked in the large cell too. One is taken if it's lower by about 0.02 eV or more. PBEsol, RPBE and LAK take the same structure, scaled to their own volume of the crystal. It's the cold, dilute limit, with no phonons, clusters or Kondo effect, and with no spin–orbit coupling unless that is named.", "our tests": "In our r²SCAN tests on about ten symmetric defects in six good metals, a denser mesh or a smearing of 0.04 eV changed the resistivity by at most 2%, and a cell of half the size by at most 4% (or 5% for one very weak scatterer). On 28 impurities' places, about twice as many fresh starts of the same kinds found nothing lower by more than about 0.01 eV, but other kinds of start often did. The functionals' spread is no bound on the error. Every guest between the sites also had a separate search, which began with it in a host atom's place. That found a lower form for about one in twelve, all in compounds, and their records give that form or tell of it. About half of all the guests between the sites also had a wider search in VASP, which led to a form lower than ours for about 4% of them, so some of the rest probably have one too. Where H, B, C, N, O, F, P, S, Cl or Ar stands for a host atom, it was also searched from farther off that site. That found a lower form or pair at about one site in five, as their records say. Other guests had that search only in a few roomy hosts. About 600 of the searched sites also had a wider search in VASP, which led to a still lower form or pair at about 4% of them, so some of the rest probably have one too.", "lab check": "This method passed its lab check on elemental metals. The main method differed from the measured residual resistivities of 67 solutes and vacancies, in 12 elemental metals, by 30% on average, where our limit for passing is 35%. The 6 vacancies were off by a factor of 1.6 on average (5 too high), and the 12 solutes in cobalt by a factor of 1.6 on average (11 too low). The worst was a magnetic solute, too low by a factor of 4.9 in r²SCAN, but within a quarter in three other functionals. The main method differed from 6 less certain values, among them Ru's only two, by a factor of 2.3 on average. We found no measurement for Rh, Ir or a compound.", "host": {"formula": "ZrSi2", "structure": "C49", "space group": "Cmcm (63)", "a, b and c in r²SCAN, Å": [3.689, 14.871, 3.665]}, "defects": [{"defect": "H between the sites", "the added resistivity in the dilute limit, in µΩ·cm per at.%, as a mean over directions": {"r²SCAN": 4.31, "PBEsol": 3.76, "RPBE": 4.08, "LAK": 4.85}, "the methods' range, as % of their mean": 26, "that resistivity along each axis, in r²SCAN": {"a": 2.47, "b": 8.03, "c": 2.43}, "that resistivity from the small cell, in r²SCAN": {"relaxed": 4.79}, "the relaxed defect, in r²SCAN": {"nearest atoms' distances from it, Å (and those of their sites in the perfect crystal)": ["1 Si at 1.65 (1.53)", "2 Zr at 2.02 (2.02)"], "largest move of a host atom, Å": 0.13, "swelling of the crystal at a fixed number of sites, Å³, from the stress": 3.1, "Bader charge, e": -0.69, "host atoms' median Bader charges, e": {"Zr": 1.44}}, "search": {"starts": 7, "of which ended in this form": 5, "next lowest ends, in r²SCAN": [{"eV higher, in the small cell": 0.32, "nearest atoms": {"Si": 2, "Zr": 2}, "shortest distance, Å": 1.74}]}}, {"defect": "H bound to a vacancy on the Zr site", "the added resistivity in the dilute limit, in µΩ·cm per at.%, as a mean over directions": {"r²SCAN": 36.7, "PBEsol": 35.6, "RPBE": 33.7, "LAK": 37.0}, "the methods' range, as % of their mean": 9, "that resistivity along each axis, in r²SCAN": {"a": 26.0, "b": 60.5, "c": 23.5}, "that resistivity from the small cell, in r²SCAN": {"relaxed": 38.8, "with the host's atoms left on their sites": 42.7}, "the relaxed defect, in r²SCAN": {"nearest atoms' distances from it, Å (and those of their sites in the perfect crystal)": ["1 Si at 1.61 (1.55)"], "largest move of a host atom, Å": 0.2, "distance from the site's middle, Å": 1.82, "swelling of the crystal at a fixed number of sites, Å³, from the stress": -3.8, "Bader charge, e": -0.62, "host atoms' median Bader charges, e": {"Zr": 1.44}}, "search": {"starts": 11, "of which ended in this form": 2, "next lowest ends, in r²SCAN": [{"eV higher, in the small cell": 0.25, "nearest atoms": {"Si": 2}, "shortest distance, Å": 1.64}, {"eV higher, in the small cell": 0.43, "nearest atoms": {"Si": 1}, "shortest distance, Å": 1.5}]}}, {"defect": "H bound to a vacancy on the Si site 4c (number 1)", "the added resistivity in the dilute limit, in µΩ·cm per at.%, as a mean over directions": {"r²SCAN": 22.6, "PBEsol": 20.8, "RPBE": 21.2, "LAK": 23.1}, "the methods' range, as % of their mean": 10, "that resistivity along each axis, in r²SCAN": {"a": 17.9, "b": 35.5, "c": 14.6}, "that resistivity from the small cell, in r²SCAN": {"relaxed": 26.4, "with the host's atoms left on their sites": 31.9}, "the relaxed defect, in r²SCAN": {"nearest atoms' distances from it, Å (and those of their sites in the perfect crystal)": ["2 Zr at 2.04 (2.10)"], "largest move of a host atom, Å": 0.24, "distance from the site's middle, Å": 1.0, "swelling of the crystal at a fixed number of sites, Å³, from the stress": -4.2, "Bader charge, e": -0.5, "host atoms' median Bader charges, e": {"Zr": 1.44}}, "search": {"starts": 8, "of which ended in this form": 2, "next lowest ends, in r²SCAN": [{"eV higher, in the large cell": 0.0, "nearest atoms": {"Zr": 3, "Si": 3}, "shortest distance, Å": 2.09}, {"eV higher, in the large cell": 0.02, "nearest atoms": {"Si": 1, "Zr": 2}, "shortest distance, Å": 1.75}]}, "doubts": ["Some of these results are doubtful; see the notes after them."], "notes_on_the_results": {"doubts": ["The small cell's value is 17% higher, so the large one's may not have converged.", "Another form lies within 0.04 eV, and may be the real one."]}}, {"defect": "H bound to a vacancy on the Si site 4c (number 2)", "the added resistivity in the dilute limit, in µΩ·cm per at.%, as a mean over directions": {"r²SCAN": 26.1, "PBEsol": 22.8, "RPBE": 25.0, "LAK": 28.0}, "the methods' range, as % of their mean": 20, "that resistivity along each axis, in r²SCAN": {"a": 13.9, "b": 55.8, "c": 8.55}, "that resistivity from the small cell, in r²SCAN": {"relaxed": 29.7, "with the host's atoms left on their sites": 30.4}, "the relaxed defect, in r²SCAN": {"nearest atoms' distances from it, Å (and those of their sites in the perfect crystal)": ["2 Zr at 2.04 (2.06)", "2 Si at 2.51 (2.51)"], "largest move of a host atom, Å": 0.13, "distance from the site's middle, Å": 1.23, "swelling of the crystal at a fixed number of sites, Å³, from the stress": -0.7, "Bader charge, e": -0.48, "host atoms' median Bader charges, e": {"Zr": 1.44}}, "search": {"starts": 7, "of which ended in this form": 1, "next lowest ends, in r²SCAN": [{"eV higher, in the large cell": 0.04, "nearest atoms": {"Zr": 2}, "shortest distance, Å": 2.03}, {"eV higher, in the large cell": 0.15, "nearest atoms": {"Si": 1}, "shortest distance, Å": 1.64}, {"eV higher, in the small cell": 2.09, "nearest atoms": {"Zr": 3}, "shortest distance, Å": 2.0}]}}], "where it sits": {"about": "Each place's energy over the lowest one's, in eV, with any host atom that it replaces returned to the crystal. Vibrations are left out, and this doesn't say how much dissolves. The energies depend on the host's chemical potentials, and are given at the two outer bounds, where one of its own point defects costs nothing. A compound that forms a second phase first can stop an eV or more short of either. A functional is left out if those defects lack it, or if in it they would form by themselves. A place that is lowest at both bounds is lowest at any composition, and otherwise these don't settle it.", "at the bound that is rich in Zr": {"between the sites": {"r²SCAN": 0.91, "PBEsol": 0.95, "RPBE": 0.89}, "bound to a vacancy on the Zr site": {"r²SCAN": 3.59, "PBEsol": 4.24, "RPBE": 3.43}, "bound to a vacancy on the Si site 4c (number 1)": {"r²SCAN": 0.0, "PBEsol": 0.0, "RPBE": 0.0}, "bound to a vacancy on the Si site 4c (number 2)": {"r²SCAN": 0.51, "PBEsol": 0.5, "RPBE": 0.46}}, "at the bound that is rich in Si": {"between the sites": {"r²SCAN": 0.45, "PBEsol": 0.36, "RPBE": 0.42}, "bound to a vacancy on the Zr site": {"r²SCAN": 0.0, "PBEsol": 0.0, "RPBE": 0.0}, "bound to a vacancy on the Si site 4c (number 1)": {"r²SCAN": 1.11, "PBEsol": 1.24, "RPBE": 1.01}, "bound to a vacancy on the Si site 4c (number 2)": {"r²SCAN": 1.62, "PBEsol": 1.74, "RPBE": 1.47}}, "halfway between those": {"between the sites": {"r²SCAN": 0.13, "PBEsol": 0.04, "RPBE": 0.15}, "bound to a vacancy on the Zr site": {"r²SCAN": 1.24, "PBEsol": 1.5, "RPBE": 1.21}, "bound to a vacancy on the Si site 4c (number 1)": {"r²SCAN": 0.0, "PBEsol": 0.0, "RPBE": 0.0}, "bound to a vacancy on the Si site 4c (number 2)": {"r²SCAN": 0.51, "PBEsol": 0.5, "RPBE": 0.46}}}, "series": ["The resistivity of H between the sites in conductors for wiring", "The resistivity of foreign atoms between the sites of ZrSi2", "The resistivity of H in place of an atom in conductors for wiring", "The resistivity of foreign atoms on the Zr site of ZrSi2", "The resistivity of foreign atoms on the Si site 4c (number 1) of ZrSi2", "The resistivity of foreign atoms on the Si site 4c (number 2) of ZrSi2"], "structures, in r²SCAN": {"crystal": {"primitive vectors, Å": [[0.0, 0.0, -3.6654], [-3.6887, 0.0, 0.0], [-1.8443, 7.4354, 0.0]], "atoms, Å": ["Zr -3.6887 1.575 -0.9164", "Zr -1.8443 5.8604 -2.7491", "Si -1.8443 0.7683 -2.7491", "Si -3.6887 6.6671 -0.9164", "Si -1.8443 3.7137 -0.9164", "Si -3.6887 3.7217 -2.7491"], "supercell, in primitive vectors": [[-3, 3, 0], [3, 3, 0], [-3, 1, -2]]}, "H between the sites": {"place in the crystal, Å": [-2.316, 5.165, -0.916], "nearest atoms, from there": ["H 0 0 0", "Si 0.484 -1.58 0", "Zr 0.465 0.698 -1.835", "Zr 0.465 0.698 1.835", "Si -1.405 1.576 0", "Si -1.393 -1.463 -1.856", "Si -1.393 -1.463 1.856", "Si 2.327 1.543 0", "Si 2.319 -1.446 -1.834", "Si 2.319 -1.446 1.834", "Si -3.221 -1.453 0", "Zr -3.211 0.692 1.83", "Zr -3.211 0.692 -1.83", "Si -1.373 3.069 1.844", "Si -1.373 3.069 -1.844", "Zr -1.382 -3.597 0", "Zr 0.47 3.855 0", "Si 0.471 -1.455 -3.674", "Si 0.471 -1.455 3.674", "Si -1.375 1.508 -3.665", "Si -1.375 1.508 3.665", "Si 2.316 3.058 1.84", "Si 2.316 3.058 -1.84", "Zr 2.33 -3.606 0", "Si 4.167 -1.454 0"]}, "H bound to a vacancy on the Zr site": {"place in the crystal, Å": [-3.689, 1.575, -0.916], "nearest atoms, from there": ["H 0 0.599 -1.714", "Si -1.712 -0.685 1.752", "Si 1.712 -0.685 1.752", "Si 1.792 -0.816 -1.795", "Si -1.792 -0.816 -1.795", "Si 0 2.061 1.774", "Si 1.826 2.09 0.023", "Si -1.826 2.09 0.023", "Si 0 2.21 -1.768", "Si 1.814 -2.286 0.019", "Si -1.814 -2.286 0.019", "Zr 0 -3.143 1.844", "Zr 0 0.005 -3.647", "Zr 0 -3.156 -1.842", "Zr -3.682 -0.003 -0.002", "Zr 3.682 -0.003 -0.002", "Zr 0 0.01 3.684", "Si -1.84 2.142 3.672", "Si 1.84 2.142 3.672", "Si 1.85 2.148 -3.675", "Si -1.85 2.148 -3.675", "Si -3.695 2.149 1.828", "Si -3.699 2.144 -1.825", "Si 3.699 2.144 -1.825", "Si 3.695 2.149 1.828", "Si 1.855 -2.272 3.622", "Si -1.855 -2.272 3.622"]}, "H bound to a vacancy on the Si site 4c (number 1)": {"place in the crystal, Å": [-1.844, 0.768, -2.749], "nearest atoms, from there": ["H 0.906 0.415 0", "Si -0.021 -1.338 1.696", "Si -0.021 -1.338 -1.696", "Zr 1.828 0.806 -1.772", "Zr 1.828 0.806 1.772", "Zr -1.859 0.799 -1.862", "Zr -1.859 0.799 1.862", "Zr -1.858 -2.346 0", "Zr 1.865 -2.368 0", "Si -1.829 2.917 0", "Si -0.01 2.931 -1.818", "Si -0.01 2.931 1.818", "Si 1.846 2.981 0", "Si 0.002 -0.035 -3.643", "Si -3.643 -0.012 0", "Si 0.002 -0.035 3.643", "Si 3.708 -0.012 0", "Si 3.69 -1.547 1.828", "Si 3.69 -1.547 -1.828", "Si -3.691 -1.537 1.842", "Si -3.691 -1.537 -1.842", "Si -0.001 -4.481 0", "Zr 1.82 -2.331 3.641", "Zr 1.82 -2.331 -3.641", "Zr -1.825 -2.332 -3.654", "Zr -1.825 -2.332 3.654"]}, "H bound to a vacancy on the Si site 4c (number 2)": {"place of the site that lost its atom, Å": [-1.844, 3.714, -0.916], "nearest atoms, from there": ["H 0 -1.228 0", "Si -1.852 0.032 -1.832", "Si 1.852 0.032 -1.832", "Si 1.852 0.032 1.832", "Si -1.852 0.032 1.832", "Zr -1.83 -2.121 0", "Zr 1.83 -2.121 0", "Zr 0 2.173 -1.895", "Zr 0 2.173 1.895", "Si -1.804 2.833 0", "Si 1.804 2.833 0", "Si 0 -2.939 -1.841", "Si 0 -2.939 1.841", "Si 0 -0.003 -3.637", "Si 0 -0.003 3.637", "Si -3.662 0.014 0", "Si 3.662 0.014 0", "Si 0 -4.459 0", "Zr 1.843 -2.141 -3.673", "Zr -1.843 -2.141 -3.673", "Zr 1.843 -2.141 3.673", "Zr -1.843 -2.141 3.673", "Zr -3.71 2.163 1.836", "Zr -3.71 2.163 -1.836", "Zr 3.71 2.163 -1.836", "Zr 3.71 2.163 1.836"]}}, "run_times": ["r²SCAN relaxation of the perfect crystal in our DFT code (6 atoms): 23 s on 8 vCPUs (AMD EPYC).", "r²SCAN relaxations from several starts, without symmetry, in our DFT code, 5 runs (72 to 73 atoms): 435 to 4,781 s each on 16 vCPUs (Intel Xeon, Intel Xeon 6975P-C).", "r²SCAN relaxation in our DFT code, 9 runs (216 to 217 atoms): 373 to 1,382 s each on 16 vCPUs (AMD EPYC, Intel Xeon, Intel Xeon 6975P-C).", "r²SCAN search for lower electronic states in our DFT code, 4 runs (72 to 73 atoms): 317 to 2,270 s each on 16 vCPUs (AMD EPYC, Intel Xeon, Intel Xeon 6975P-C).", "PBEsol stresses of the perfect crystal, for its volume, in our DFT code (6 atoms): 41 s on 8 vCPUs (AMD EPYC).", "PBEsol search for lower electronic states in our DFT code, 4 runs (72 to 73 atoms): 175 to 351 s each on 16 vCPUs (AMD EPYC 9R45, Intel Xeon, Intel Xeon 6975P-C).", "RPBE stresses of the perfect crystal, for its volume, in our DFT code (6 atoms): 40 s on 8 vCPUs (AMD EPYC).", "RPBE search for lower electronic states in our DFT code, 4 runs (72 to 73 atoms): 146 to 455 s each on 16 vCPUs (AMD EPYC, Intel Xeon, Intel Xeon 6975P-C, Intel Xeon Platinum 8488C).", "r²SCAN residual resistivity in our DFT code, 11 runs (72 to 217 atoms): 97 to 1,509 s each on 16 vCPUs (AMD EPYC, Intel Xeon, Intel Xeon 6975P-C).", "PBEsol residual resistivity in our DFT code, 4 runs (216 to 217 atoms): 322 to 1,506 s each on 16 vCPUs (AMD EPYC, Intel Xeon).", "RPBE residual resistivity in our DFT code, 4 runs (216 to 217 atoms): 408 to 1,117 s each on 16 vCPUs (AMD EPYC, Intel Xeon, Intel Xeon 6975P-C, Intel Xeon Platinum 8488C).", "LAK stresses of the perfect crystal, for its volume, in our DFT code (6 atoms): 53 s on 8 vCPUs (AMD EPYC).", "LAK residual resistivity in our DFT code, 4 runs (216 to 217 atoms): 470 to 1,174 s each on 16 vCPUs (AMD EPYC, AMD EPYC 9755, Intel Xeon 6975P-C).", "r²SCAN single point on the perfect supercell in our DFT code, 2 runs (72 to 216 atoms): 11 to 47 s each on 16 vCPUs (AMD EPYC).", "PBEsol single point on the perfect supercell in our DFT code (216 atoms): 28 s on 16 vCPUs (AMD EPYC).", "RPBE single point on the perfect supercell in our DFT code (216 atoms): 35 s on 16 vCPUs (AMD EPYC).", "r²SCAN stresses of the perfect crystal, for its volume, in our DFT code (6 atoms): 48 s on 8 vCPUs (AMD EPYC).", "r²SCAN relaxation in our DFT code, in which at least one calculation stopped for want of memory: 303 s on 16 vCPUs (Intel Xeon 6975P-C).", "r²SCAN relaxation in our DFT code (216 atoms): 37 s on one H100."]}